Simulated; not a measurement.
{"formula": "KSr2TcO5", "space_group": "Immm", "property": "relaxed structure and formation energy", "method": {"name": "r²SCAN", "program": "dft", "known_error": "On oxides and halides in our tests, it missed measured formation enthalpies by 0.07 eV per atom and volumes by 1% on average. Its competing phases and elements may have used any of our builds. Put on one zero, their energies agreed within 0.13 meV per atom in nine of ten, but about one magnetic run in fifty ended in another state."}, "notes": ["A learned potential took the relaxation's first steps, and DFT finished it. No distortion of lower symmetry was looked for, except any that an order of spins or orbitals brings, so the crystal may be unstable against one.", "The hull is built from a list of measured and predicted phases of these elements, in the same method. Most of those were relaxed by a learned potential and then loosely by DFT, which in a few left the potential's cell as it was.", "In our tests the cohesive energies of 22 transition metals missed by 0.4 eV per atom on average, and a compound carries its elements' errors in proportion.", "The density takes Tc's mass number as 98.", "The states at the Fermi level are averaged over about 0.1 eV.", "A label such as O1 counts that element's sites, in the structure's order.", "The formation energy is relative to bcc K, fcc Sr (ferromagnetic in r²SCAN, unlike the real metal; the moments lower that metal by about 8 meV per Sr atom), hcp Tc and O₂ molecules.", "Our list of phases has no other structure of this formula, so none was compared.", "Technetium has no stable isotope, so this crystal is radioactive.", "Without a U, r²SCAN can turn an insulating oxide or halide with moments into a metal.", "r²SCAN can give a metal moments that are too large, or that the real one lacks, and can choose the wrong order."], "caution": "Some of these results are doubtful; see the notes after them.", "values": {"formation_energy_eV_per_atom": -2.362, "energy_above_hull_meV_per_atom": 42, "cohesive_energy_eV_per_atom": 5.13, "band_gap_eV": 0.0, "states_at_fermi_level_per_eV_per_atom": 0.3, "unenhanced_sommerfeld_coefficient_mJ_per_K2_per_mol_of_atoms": 0.7, "density_g_per_cm3": 4.77, "volume_Å3_per_atom": 15.16, "magnetic_order": "antiferromagnetic", "kind_of_order_is_decided_in_this_method": false, "net_moment_μB_per_formula_unit": 0.0, "dimensions_of_bonding": 3, "is_polar": false, "nearest_neighbours_Å": {"Tc–O": 1.93, "Sr–O": 2.45, "K–O": 2.98}, "neighbours": {"K": "10 O (8 at 2.98 and 2 at 3.07 Å)", "Sr": "7 O (2 at 2.45, 1 at 2.55 and 4 at 2.59 Å)", "Tc": "6 O (2 at 1.93 and 4 at 1.98 Å) [TcO₆ octahedron, angles 85 to 95°]", "O1": "2 Tc at 1.93 Å (180° apart), 2 Sr at 2.55 Å and 2 K at 3.07 Å", "O2": "1 Tc at 1.98 Å, 3 Sr (1 at 2.45 and 2 at 2.59 Å) and 2 K at 2.98 Å"}, "shortest_distances_of_other_pairs_Å": {"Sr–Tc": 3.2, "K–Tc": 3.63, "Sr–Sr": 3.69, "K–Sr": 3.74, "K–K": 3.87, "Tc–Tc": 3.87}, "lowest_mixture_of_other_formulas": [{"formula": "Sr2TcO4", "space_group": "I4/mmm", "share_of_atoms": 0.518, "formation_energy_eV_per_atom": -2.622, "structure_is_from": "the Materials Project"}, {"formula": "K3TcO5", "space_group": "P3_121", "share_of_atoms": 0.333, "formation_energy_eV_per_atom": -1.812, "structure_is_by_analogy": true}, {"formula": "SrO", "space_group": "Fm-3m", "share_of_atoms": 0.148, "formation_energy_eV_per_atom": -2.976, "structure_is_from": "the Materials Project"}], "energy_above_that_mixture_meV_per_atom": 42}, "structure": {"cell": {"a": 3.867, "b": 6.143, "c": 11.485}, "sites": [["K", "2a", 0, 0, 0], ["Sr", "4j", 0.5, 0, 0.2784], ["Tc", "2c", 0.5, 0.5, 0], ["O", "2d", 0.5, 0, 0.5], ["O", "8l", 0, 0.2182, 0.3728]], "relaxed_in": "r²SCAN", "before_relaxation": {"source": "a calculated one from the Alexandria database", "space_group": "Immm", "cell": {"a": 3.916, "b": 6.217, "c": 11.589}, "sites": [["K", "2a", 0, 0, 0], ["Sr", "4j", 0.5, 0, 0.279], ["Tc", "2c", 0.5, 0.5, 0], ["O", "2d", 0.5, 0, 0.5], ["O", "8l", 0, 0.2182, 0.3719]]}}, "notes_on_the_results": {"notes": ["Through its 7 O, Sr shares faces with 2 Tc, edges with 6 Sr, and corners with 1 Sr and 2 Tc. Through its 6 O, Tc shares faces with 4 Sr, and corners with 4 Sr and 2 Tc (Tc–O–Tc 180°). That count leaves out K.", "The magnetic order is undecided, since the lowest states are too close to rank with confidence.", "Its electrons could fill whole bands, but these overlap the next by at least 0.97 eV."]}, "run_times": {"relaxation_and_ground_state": ["The learned potential PET-MAD, first guess at the structure, which DFT may not use (9 atoms): 6 s on 4 vCPUs (AMD EPYC).", "r²SCAN single point, 6 runs (9 atoms): from 9 s (192 k-points, light settings) to 25 s (288 k-points, spin-polarised, light settings) on 4 vCPUs (Intel Xeon), summing to 94 s.", "r²SCAN single point, 9 runs (spin-polarised): from 7 s (18 atoms, 96 k-points, light settings) to 34 s (18 atoms, 324 k-points) on 16 vCPUs (Intel Xeon), summing to 2.9 min.", "r²SCAN relaxation, 4 runs (spin-polarised): from 16 s (9 atoms, 300 k-points, 6 steps) to 73 s (18 atoms, 324 k-points, 5 steps) on 16 vCPUs (Intel Xeon), summing to 2.2 min.", "r²SCAN single point with band energies (18 atoms, 324 k-points, bands at 180 k-points, spin-polarised): 49 s on 16 vCPUs (Intel Xeon).", "Together these used 1.7 vCPU-hours."]}}